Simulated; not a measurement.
{"formula": "BeSiSb2", "space_group": "I-42d", "property": "electronic permittivity and Born charges", "method": {"name": "HSE06 perturbation theory, with the ions held, on the structure from r²SCAN+rVV10", "program": "dft", "known_error": "In our tests of HSE06 on 19 crystals without moments, the electronic permittivity was typically 2% from the measured one, and at worst 35% too low."}, "notes": ["The indices and the reflectance, at normal incidence, hold well below the gap and above the vibrations, and the polarisability is by Clausius and Mossotti's relation. A single permittivity is a mean over directions, and the single index and the reflectance follow from the mean electronic permittivity. The principal indices are listed lowest first, and the birefringence is their spread.", "Tensors have x along a and y in the plane of a and b, and a Born tensor is that of the atom at its site's listed position, with a row for each direction of the field.", "The structure's stability wasn't tested in HSE06.", "The values leave out spin–orbit coupling.", "The remaining notes are on the crystal's structure and ground state.", "Without spin–orbit coupling, a narrow gap in r²SCAN+rVV10 of a compound of Sb, Te, Hg or Tl can be too wide as well as too narrow.", "With spin–orbit coupling a gap in r²SCAN+rVV10 is usually too narrow, so it needn't be nearer the real one than the gap without."], "caution": "Some of these results are doubtful; see the notes after them.", "structure": {"cell": {"a": 5.795, "c": 11.588}, "sites": [["Be", "4a", 0, 0, 0], ["Si", "4b", 0, 0, 0.5], ["Sb", "8d", 0.2283, 0.25, 0.125]], "relaxed_in": "r²SCAN+rVV10", "starting_structure": "a calculated one from the Alexandria database"}, "values": {"electronic_permittivity": 11.5, "refractive_index": 3.39, "principal_refractive_indices": [3.379, 3.389, 3.389], "birefringence": 0.011, "reflectance_below_the_gap": 0.296, "electronic_polarisability_Å3_per_formula_unit": 18.0, "electronic_permittivity_tensor": [[11.5, 0, 0], [0, 11.5, 0], [0, 0, 11.4]], "born_charges_e": [{"site": "Be", "mean": 0.49, "tensor": [[0.47, 0.2, 0], [-0.2, 0.47, 0], [0, 0, 0.53]]}, {"site": "Si", "mean": 0.74, "tensor": [[0.71, -0.19, 0], [0.19, 0.71, 0], [0, 0, 0.8]]}, {"site": "Sb", "mean": -0.62, "tensor": [[-0.49, 0, 0], [0, -0.69, -0.41], [0, -0.59, -0.67]]}]}, "ground_state": {"method": "r²SCAN+rVV10", "program": "dft", "energy_above_hull_meV_per_atom": 39, "magnetic_order": "none"}, "notes_on_the_results": {"notes": ["Where the gap without exact exchange is narrow or closed, as it is here, HSE06's electronic permittivity can be far off."]}, "run_times": {"this_property": ["HSE06 single point (8 atoms, 75 k-points): 21 s on 16 vCPUs (AMD EPYC).", "HSE06 DFPT permittivity and Born charges with their ground state (8 atoms, 75 k-points, 672-point k-mesh for the field's response in a reduced basis, 1,440-point k-mesh for the sum of the electric susceptibility, 2×2×2 k-mesh for the exact exchange in that response): 45 min on 32 vCPUs (Intel Xeon).", "Together these used 24 vCPU-hours."]}}